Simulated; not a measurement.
{"formula": "C18H9BO3", "space_group": "C2/c", "property": "orbital make-up of the electronic states", "method": {"name": "r²SCAN+rVV10, with Löwdin's projections of the states", "program": "our DFT code", "known_error": "In our tests on 61 crystals, our DFT code and VASP agreed within 0.05 eV on a centre and 1 point on a share nine times in ten, but another choice of orbitals often changes a share by 10 to 60% of itself, and typically moves a centre by 0.1 eV, or by 0.3 for an early metal's d and 0.7 for a metal's p."}, "notes": ["Our DFT code projects the states on free atoms' orbitals, made orthogonal by Löwdin's method, and our own script averages over energy, so counts and shares are approximate.", "A shell's centre is the mean energy of the middle 80% of its filled states, over all its element's atoms, and its marks are the means around their 10% and 90% points. Its count includes its share of the bonds, so a formally empty shell has one too.", "Energies are from the valence-band top, and states are counted down to −12 eV. A shell may have gaps between its marks, so its centre is a mean and needn't be a level. Weight in a distant band can pull a mark far out, and the centre too.", "The shares of the highest filled and the lowest empty state are means over any states that are degenerate with them. Those within 0.3 eV can differ, since a flatter band nearby can outweigh that state.", "The rest of the states lies in shells that aren't named, such as most elements' outer s, or in no orbital, as between the atoms.", "The remaining notes are on the crystal's structure and ground state.", "In a crystal of molecules, the gap in r²SCAN+rVV10 was typically 35 to 45% narrower than by G₀W₀ in our tests."], "caution": "Some of these results are doubtful; see the notes after them.", "values": {"filled_shells": {"C 2p": {"electrons_per_atom": 2.8, "centre_eV": -5.01, "lower_mark_eV": -9.9, "upper_mark_eV": -1.0}, "H 1s": {"electrons_per_atom": 0.7, "centre_eV": -6.07, "lower_mark_eV": -10.0, "upper_mark_eV": -3.6}, "B 2p": {"electrons_per_atom": 1.9, "centre_eV": -3.53, "lower_mark_eV": -9.0, "upper_mark_eV": -2.0}, "O 2p": {"electrons_per_atom": 4.3, "centre_eV": -5.45, "lower_mark_eV": -10.4, "upper_mark_eV": -1.9}}, "shares_within_0.3_eV_of_the_valence_band_top_percent": {"C 2p": 78, "O 2p": 21, "the rest": 1}, "shares_within_0.3_eV_of_the_conduction_band_bottom_percent": {"C 2p": 63, "B 2p": 23, "O 2p": 10, "the rest": 3}, "shares_of_the_highest_filled_state_percent": {"C 2p": 79, "O 2p": 21, "the rest": 1}, "shares_of_the_lowest_empty_state_percent": {"C 2p": 63, "B 2p": 23, "O 2p": 11, "the rest": 3}}, "structure": {"cell": {"a": 16.772, "b": 10.361, "c": 7.145, "beta": 110.31}, "sites": [["C", "4e", 0, 0.005, 0.25], ["C", "4e", 0, 0.7447, 0.25], ["C", "8f", 0.0724, 0.1922, 0.8726], ["C", "8f", 0.0732, 0.0581, 0.8736], ["C", "8f", 0.072, 0.3993, 0.3726], ["C", "8f", 0.0746, 0.4668, 0.8772], ["C", "8f", 0.1423, 0.3311, 0.4934], ["C", "8f", 0.1442, 0.3959, 0.9953], ["C", "8f", 0.2121, 0.4033, 0.613], ["C", "8f", 0.2153, 0.4616, 0.1174], ["H", "4e", 0, 0.1096, 0.25], ["H", "8f", 0.1277, 0.004, 0.9669], ["H", "8f", 0.1437, 0.2266, 0.4972], ["H", "8f", 0.2287, 0.0888, 0.7874], ["H", "8f", 0.2332, 0.1492, 0.2896], ["B", "4e", 0, 0.6036, 0.25], ["O", "4e", 0, 0.335, 0.25], ["O", "8f", 0.1424, 0.2619, 0.9915]], "relaxed_in": "r²SCAN+rVV10", "starting_structure": "a measured one from the Crystallography Open Database"}, "ground_state": {"method": "r²SCAN+rVV10", "program": "our DFT code", "energy_above_hull_meV_per_atom": 332, "magnetic_order": "none"}, "notes_on_the_results": {"notes": ["What a shell has below the lowest energy that is counted, as in the 2s bands of N, O and F, is left out, so its count can be short. That limit may run through a band here, so the marks and centres of H 1s and O 2p may depend on it."]}, "run_times": {"this_property": ["Our DFT code, r²SCAN+rVV10 single point with density of states (62 atoms, 36 k-points, 441-point k-mesh for the density of states): 1.9 min on 16 vCPUs (AMD EPYC)."]}}